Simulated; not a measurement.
{"material": "amorphous SiO₂/largely crystalline HfO₂ with an oxide layer of 50% Dy and 50% Li", "family": "dipole layers between amorphous silica and largely crystalline hafnia", "design": {"dopant": "Li", "codopant": "Dy", "share": 50}, "added_cations_1e14_per_cm2": {"Dy": 3.63, "Li": 3.63}, "method": "Learned potentials made this structure. NEP89 quenched the two films, and PET-MAD relaxed them, and then, with every mass set to 25 u, melted the middle of the stack at 5000 K, held it at 3200 K for 4.5 ps, cooled it to 1400 K in 9 ps and then to 100 K, and relaxed it. r²SCAN in our DFT code at 500 eV (PAW, Γ point, dipole correction) then relaxed it for up to 12 steps, towards 0.12 eV/Å. Atoms tagged 0 stayed where the potentials put them, and those tagged 2 moved as one body. The undoped stacks' and crystalline oxides' values were calculated beforehand in our DFT code, with the same PAW files. A threshold shift is the vacuum step of a blank, which is the same stack with a layer of HfO₂, less this stack's. The learned potential is poor for open 4f shells, so it melted Y in place of Dy, and only the DFT relaxation tells the two apart. There Dy is trivalent, with its 4f electrons held in the core, so their levels are left out of the gap.", "check_against_measurements": "This method missed its check: for six elements, differences between mean shifts were 0.32 V off, where 0.25 was allowed and predicting no change gives 0.44. That supports a large change's direction, and not its size. The other quantities are unchecked. Measured with Dy alone, in other stacks: about −0.25 V from a 1 nm cap, of which an unknown share reached the interface (Van Elshocht et al., Journal of Vacuum Science and Technology B 27, 209, 2009). No measured shift was compared for Li.", "limits": "There is no silicon channel, gate metal or fixed charge, and the layer was put at the interface by hand. The potentials have no explicit long-range electrostatics. PET-MAD's energies favour large dipoles more than r²SCAN's do, so it probably exaggerates differences between layers. The slab's free faces can set its gap. The melt's height is fixed by an assumed volume for each oxide, which the added thickness mostly repeats.", "note": "This is one small glass. Its step scatters from glass to glass by 0.6 to 1.2 V, depending on the layer, so only the mean of many is a prediction. A state's shares are as our DFT code divides it among the atoms, and another division would give other shares.", "caution": "Some of these results are doubtful; see the notes after them.", "zero_of_the_shifts": "The blank only adds HfO₂ to HfO₂, which should shift nothing, yet its vacuum step lies 0.26 ± 0.05 V from that of the stack with no layer, for an unknown cause. So the zero of these shifts is unsure by about that much, and those from the blank were mostly more negative than the measured ones.", "threshold_shift_of_all_cells_V": {"mean": -0.614, "standard_error": 0.071, "cells": 128, "mean_from_the_stack_with_no_layer": -0.349}, "r2SCAN": {"vacuum_step_hafnia_less_silica_eV": -0.387, "slab_gap_eV": 4.41, "highest_filled_state_shares": {"O": 0.93, "Si": 0.01, "Hf": 0.03, "Dy": 0.02, "Li": 0.01}, "lowest_empty_state_shares": {"O": 0.4, "Si": 0.0, "Hf": 0.6, "Dy": 0.0, "Li": 0.0}, "threshold_shift_V": -0.529, "largest_force_left_eV_per_angstrom": 0.106, "dopants": {"Dy": {"effective_coordination_number": 5.56, "oxygen_bond_angstrom": 2.286, "share_of_its_oxygens_on_Si": 0.37, "share_of_its_oxygens_on_Hf": 0.63}, "Li": {"effective_coordination_number": 3.18, "oxygen_bond_angstrom": 1.943, "share_of_its_oxygens_on_Si": 0.62, "share_of_its_oxygens_on_Hf": 0.46}}, "Si_O_Si_bridges": 44, "oxygens_on_one_Si": 8, "O_O_bonds": 0}, "structure_from_the_learned_potentials": {"cell_angstrom": [10.5, 10.5, 29.0], "elements": "O O O O O O O O O O Si O O Si O Si O Si Si Si O O Si O Si Si O O O O O O O O O Si Si Si Si O O O O Si Si Si Si O O O O O O Si O Si Si Si O Si Si O O O Si O O O O O O O O O Hf O O Hf O O O O Hf Hf O Hf Hf O O O O O O O Hf Hf Hf O O O Hf O O O O Hf O O O O O Hf Hf O O O O Hf O O O Hf Hf O O Hf Hf O O O Hf O Hf O O Hf Hf O Hf O Hf O O O O O O O Dy O Dy Li O Dy Dy Li O Li O Li", "tags": "1111110101100110011011001100011111101000000011001010110101000101010000002122121222221111211211111221122111122212122222112121221122222111112122111111111111111111", "positions_angstrom": [[2.245, 4.465, 11.592], [2.298, 6.816, 12.959], [8.519, 10.0, 10.748], [0.503, 10.418, 11.154], [10.214, 4.158, 10.839], [1.216, 4.086, 14.605], [4.453, 9.65, 7.167], [10.228, 0.922, 13.64], [8.537, 1.467, 6.718], [8.774, 6.301, 11.512], [3.184, 5.711, 12.224], [7.376, 3.233, 5.405], [0.946, 4.693, 7.407], [5.602, 4.747, 14.23], [6.006, 0.273, 11.069], [6.876, 3.673, 9.328], [5.668, 2.308, 6.93], [7.475, 0.18, 11.809], [0.894, 0.747, 12.477], [7.638, 4.477, 6.446], [7.602, 4.544, 10.416], [6.996, 2.108, 9.717], [7.037, 1.801, 6.19], [3.736, 7.984, 9.226], [10.136, 4.435, 14.82], [9.941, 10.139, 9.968], [4.227, 7.091, 6.819], [0.634, 2.072, 6.998], [2.06, 8.692, 7.3], [7.383, 7.242, 13.396], [4.208, 4.994, 13.315], [4.078, 6.098, 10.932], [9.167, 3.135, 14.595], [1.205, 2.265, 11.901], [9.541, 5.506, 13.704], [10.15, 5.696, 7.431], [8.143, 5.892, 12.979], [1.544, 3.213, 7.736], [5.978, 0.838, 9.577], [6.539, 0.26, 5.813], [0.088, 8.867, 9.132], [5.784, 6.479, 8.795], [7.687, 3.846, 7.944], [4.573, 2.698, 8.056], [6.254, 8.205, 12.714], [4.908, 7.14, 10.032], [0.469, 8.68, 7.55], [9.09, 5.178, 6.305], [5.89, 7.897, 11.121], [5.279, 3.87, 8.971], [8.059, 1.538, 12.489], [10.352, 9.984, 6.775], [2.099, 0.148, 13.311], [8.776, 1.656, 14.0], [9.738, 0.863, 8.905], [1.176, 3.487, 10.818], [5.798, 6.813, 7.188], [9.082, 5.216, 10.372], [4.536, 1.378, 9.012], [9.944, 0.983, 7.305], [3.575, 8.362, 7.637], [9.949, 0.754, 16.362], [6.461, 5.6, 6.359], [5.741, 5.886, 15.404], [6.073, 9.755, 7.03], [5.204, 3.357, 14.956], [9.519, 5.755, 8.924], [6.605, 8.215, 6.878], [3.15, 3.108, 7.395], [6.627, 10.364, 8.446], [1.504, 2.949, 9.324], [10.481, 7.232, 7.033], [4.693, 1.078, 21.778], [6.606, 7.558, 19.221], [1.191, 7.8, 23.167], [1.188, 9.053, 21.584], [2.796, 8.72, 15.277], [6.44, 5.215, 22.067], [1.336, 4.818, 17.883], [1.193, 6.328, 21.779], [6.439, 3.84, 23.537], [8.187, 9.055, 21.584], [9.94, 5.217, 22.067], [4.692, 2.548, 23.169], [4.563, 9.899, 17.817], [1.235, 3.733, 19.542], [9.539, 0.986, 18.232], [9.951, 5.066, 19.85], [8.19, 6.331, 21.777], [8.112, 5.172, 17.905], [3.013, 10.207, 19.967], [1.194, 3.802, 21.587], [6.432, 10.042, 19.996], [10.161, 2.598, 19.272], [4.583, 3.605, 19.442], [1.248, 8.889, 19.377], [2.915, 6.232, 18.14], [2.942, 1.4, 23.595], [2.94, 3.841, 23.546], [3.032, 6.154, 15.961], [8.226, 3.813, 19.388], [9.936, 1.402, 23.594], [2.942, 6.652, 23.595], [7.862, 2.178, 18.382], [10.119, 5.481, 16.065], [6.76, 6.704, 17.352], [1.207, 7.416, 17.687], [6.44, 9.092, 23.542], [8.191, 1.083, 21.769], [4.691, 6.33, 21.776], [9.987, 7.723, 19.552], [9.938, 10.466, 22.068], [3.272, 0.868, 18.212], [6.439, 6.649, 23.594], [9.94, 6.651, 23.593], [4.697, 9.054, 21.582], [4.688, 3.803, 21.586], [2.94, 10.466, 22.067], [4.691, 7.239, 17.674], [2.728, 2.459, 19.432], [1.19, 1.078, 21.784], [4.802, 8.773, 19.4], [4.692, 7.799, 23.167], [9.911, 10.249, 19.887], [2.941, 9.092, 23.536], [8.19, 2.55, 23.163], [4.485, 7.688, 15.579], [6.38, 4.525, 19.895], [8.191, 3.807, 21.581], [6.445, 1.398, 23.592], [8.19, 7.8, 23.168], [9.939, 3.843, 23.538], [6.443, 10.463, 22.066], [2.707, 1.703, 16.422], [1.371, 10.306, 17.949], [10.022, 6.226, 18.046], [8.217, 8.813, 19.454], [8.076, 10.091, 17.924], [1.19, 2.551, 23.171], [10.398, 8.742, 15.13], [2.941, 5.213, 22.072], [9.936, 9.093, 23.54], [8.587, 7.62, 17.408], [2.96, 5.04, 19.959], [5.018, 1.974, 18.466], [4.899, 8.161, 13.577], [2.968, 7.724, 19.55], [7.087, 9.595, 12.941], [8.421, 9.415, 15.808], [6.968, 4.761, 13.283], [3.173, 3.801, 15.971], [6.354, 2.033, 15.63], [6.433, 8.277, 16.073], [1.211, 7.052, 14.987], [1.309, 10.463, 15.541], [3.079, 8.95, 13.289], [4.177, 4.56, 17.75], [6.492, 0.806, 18.558], [7.732, 0.931, 14.97], [2.072, 3.334, 13.176]]}, "structure_after_r2SCAN": {"cell_angstrom": [10.5, 10.5, 29.0], "elements": "O O O O O O O O O O Si O O Si O Si O Si Si Si O O Si O Si Si O O O O O O O O O Si Si Si Si O O O O Si Si Si Si O O O O O O Si O Si Si Si O Si Si O O O Si O O O O O O O O O Hf O O Hf O O O O Hf Hf O Hf Hf O O O O O O O Hf Hf Hf O O O Hf O O O O Hf O O O O O Hf Hf O O O O Hf O O O Hf Hf O O Hf Hf O O O Hf O Hf O O Hf Hf O Hf O Hf O O O O O O O Dy O Dy Li O Dy Dy Li O Li O Li", "tags": "1111110101100110011011001100011111101000000011001010110101000101010000002122121222221111211211111221122111122212122222112121221122222111112122111111111111111111", "positions_angstrom": [[2.27, 4.359, 11.536], [2.356, 6.686, 12.898], [8.497, 9.904, 10.691], [0.512, 10.357, 11.088], [10.196, 4.096, 10.821], [1.306, 3.756, 14.382], [4.453, 9.65, 7.167], [10.259, 0.677, 13.559], [8.537, 1.467, 6.718], [8.816, 6.273, 11.511], [3.222, 5.58, 12.16], [7.376, 3.233, 5.405], [0.946, 4.693, 7.407], [5.628, 4.515, 14.122], [6.005, 0.217, 11.048], [6.876, 3.673, 9.328], [5.668, 2.308, 6.93], [7.464, 0.041, 11.786], [0.94, 0.637, 12.413], [7.638, 4.477, 6.446], [7.609, 4.549, 10.399], [6.989, 2.108, 9.721], [7.037, 1.801, 6.19], [3.736, 7.984, 9.226], [10.241, 4.135, 14.643], [9.92, 10.117, 9.947], [4.227, 7.091, 6.819], [0.634, 2.072, 6.998], [2.06, 8.692, 7.3], [7.454, 7.091, 13.431], [4.252, 4.806, 13.194], [4.058, 6.001, 10.842], [9.218, 2.871, 14.558], [1.205, 2.172, 11.868], [9.569, 5.208, 13.58], [10.15, 5.696, 7.431], [8.178, 5.733, 12.941], [1.544, 3.213, 7.736], [5.978, 0.838, 9.577], [6.539, 0.26, 5.813], [0.088, 8.867, 9.132], [5.784, 6.479, 8.795], [7.687, 3.846, 7.944], [4.573, 2.698, 8.056], [6.279, 8.028, 12.76], [4.89, 7.099, 10.03], [0.469, 8.68, 7.55], [9.09, 5.178, 6.305], [5.871, 7.776, 11.166], [5.279, 3.87, 8.971], [8.077, 1.371, 12.48], [10.352, 9.984, 6.775], [2.173, 0.011, 13.183], [8.815, 1.397, 13.987], [9.738, 0.863, 8.905], [1.151, 3.42, 10.825], [5.798, 6.813, 7.188], [9.101, 5.194, 10.366], [4.536, 1.378, 9.012], [9.944, 0.983, 7.305], [3.575, 8.362, 7.637], [10.005, 0.453, 16.159], [6.461, 5.6, 6.359], [5.848, 5.576, 15.338], [6.073, 9.755, 7.03], [5.222, 3.082, 14.756], [9.519, 5.755, 8.924], [6.605, 8.215, 6.878], [3.15, 3.108, 7.395], [6.627, 10.364, 8.446], [1.504, 2.949, 9.324], [10.481, 7.232, 7.033], [4.835, 0.462, 21.53], [6.764, 7.006, 19.074], [1.333, 7.183, 22.919], [1.33, 8.437, 21.336], [2.794, 8.453, 15.179], [6.582, 4.599, 21.819], [1.539, 4.228, 17.601], [1.335, 5.712, 21.532], [6.581, 3.224, 23.289], [8.329, 8.439, 21.336], [10.083, 4.6, 21.819], [4.835, 1.932, 22.921], [4.451, 9.113, 17.381], [1.39, 3.162, 19.289], [9.713, 0.462, 18.048], [10.125, 4.508, 19.607], [8.332, 5.715, 21.529], [8.258, 4.652, 17.674], [3.199, 9.637, 19.678], [1.336, 3.186, 21.339], [6.516, 9.492, 19.713], [10.292, 2.053, 19.107], [4.727, 2.984, 19.172], [1.362, 8.354, 19.149], [3.05, 5.694, 17.985], [3.085, 0.784, 23.347], [3.082, 3.225, 23.298], [3.176, 5.861, 15.862], [8.374, 3.278, 19.154], [10.078, 0.786, 23.346], [3.085, 6.036, 23.347], [8.002, 1.66, 18.177], [10.294, 5.161, 15.891], [6.888, 6.197, 17.156], [1.334, 6.914, 17.534], [6.582, 8.476, 23.295], [8.333, 0.467, 21.521], [4.833, 5.714, 21.528], [10.123, 7.172, 19.394], [10.08, 9.849, 21.82], [3.371, 0.3, 17.916], [6.582, 6.033, 23.346], [10.083, 6.035, 23.345], [4.839, 8.438, 21.334], [4.83, 3.187, 21.338], [3.082, 9.85, 21.819], [4.864, 6.636, 17.646], [2.866, 1.861, 19.169], [1.332, 0.462, 21.536], [4.919, 8.187, 19.179], [4.834, 7.183, 22.919], [10.064, 9.672, 19.676], [3.083, 8.476, 23.288], [8.333, 1.933, 22.915], [4.527, 7.558, 15.714], [6.506, 3.921, 19.638], [8.333, 3.191, 21.333], [6.587, 0.782, 23.344], [8.332, 7.184, 22.92], [10.081, 3.227, 23.291], [6.585, 9.847, 21.819], [2.774, 1.274, 16.227], [1.404, 9.861, 17.75], [10.125, 5.74, 17.877], [8.355, 8.263, 19.207], [8.242, 9.608, 17.724], [1.333, 1.935, 22.924], [10.437, 8.412, 14.99], [3.084, 4.597, 21.824], [10.078, 8.477, 23.292], [8.718, 7.132, 17.272], [3.104, 4.429, 19.728], [5.147, 1.336, 18.141], [4.963, 7.979, 13.668], [3.077, 7.156, 19.404], [7.101, 9.429, 12.898], [8.451, 9.056, 15.598], [6.979, 4.614, 13.149], [3.175, 3.39, 15.807], [6.369, 1.772, 15.604], [6.561, 7.907, 16.072], [1.321, 6.77, 14.931], [1.324, 10.159, 15.324], [3.126, 8.673, 13.249], [4.321, 4.003, 17.534], [6.714, 0.3, 18.341], [7.758, 0.648, 14.921], [2.387, 3.118, 12.996]]}, "notes_on_the_results": {"known_limit": "Where our DFT code holds a lanthanide's 4f shell in the core, it uses pslibrary's PAW files with an added f projector. That projector was set by agreement with VASP, so a repeat in VASP isn't wholly independent. "}, "run_times": ["melt and quench of 2 cells with the learned potential PET-MAD, 64 runs (160 atoms): 2,082 to 7,195 s each on 4 vCPUs (AMD EPYC, Intel Xeon).", "r²SCAN relaxation in our DFT code, 128 runs (160 atoms): 103 to 866 s each on 16 vCPUs (AMD EPYC, Intel Xeon).", "HSE06 single point in our DFT code, 4 runs (160 atoms): 633 to 886 s each on 16 vCPUs (AMD EPYC, Intel Xeon)."]}